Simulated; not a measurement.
{"formula": "K4La3NpS8", "space_group": "R-3m", "property": "effective masses", "method": {"name": "r²SCAN+rVV10 without spin–orbit coupling or phonons, as the bare bands' conductivity masses, averaged over each edge's carriers at 300 K", "program": "The DFT code and BoltzTraP2 26.3.1"}, "notes": ["A carrier's mass is the harmonic mean over directions.", "The distance to the next band is the least at one k-point, among the states within 0.1 eV of the edge.", "A density-of-states mass is that of one band with both spins which would hold as many carriers.", "Spin–orbit coupling splits a degenerate valence top, and can make the holes' density-of-states mass lighter.", "The moments are held in their order, which a real crystal may have lost at 300 K. Another order, even of nearly the same energy, can halve or double a heavy mass.", "Values are capped at 50 mₑ. A heavier mass is only rough, and the interpolation's noise can make it far too light.", "The calculated cell is nearly 4 copies of a smaller one. That folds the bands, so the next band can be the same one, brought from another wavevector.", "In reality an actinide's 5f bands are much changed by spin–orbit coupling and by correlation, which are left out, so the figures for any edge that is made of them are only a rough guide.", "The remaining notes are on the crystal's structure and ground state.", "A partly filled 5f shell has several states in r²SCAN, and a calculation can end in one that is up to 0.1 eV per atom above the lowest, with another gap and another ranking of the magnetic orders.", "The ground state's moments on neptunium are the spins alone, without the orbital moments that spin–orbit coupling brings. The real moments on neptunium, and their order, may be quite different, or they may vanish.", "r²SCAN puts the filled 5f levels of neptunium too high and the empty ones too low, so the real gap may be much wider than r²SCAN's.", "With spin–orbit coupling a gap in r²SCAN+rVV10 is usually too narrow, so it needn't be nearer the real one than the gap without.", "r²SCAN+rVV10 can choose the wrong magnetic order, or give one to a crystal that really has none."], "caution": "Some of these results are doubtful; see the notes after them.", "values": {"electron_mass_mₑ": 0.67, "electron_masses_by_direction_mₑ": {"in the ab plane": 0.62, "along c": 0.82}, "electron_density_of_states_mass_mₑ": 0.42, "effective_density_of_conduction_states_at_300_K_per_cm3": 6.9e+18, "distance_to_the_next_conduction_band_of_its_spin_eV": 0.06, "distance_to_the_conduction_bottom_of_the_other_spin_eV": 0.15, "hole_mass_mₑ": 4.0, "hole_masses_by_direction_mₑ": {"in the ab plane": 2.7, "along c": "over 50"}, "hole_density_of_states_mass_mₑ": 4.6, "effective_density_of_valence_states_at_300_K_per_cm3": 2.5e+20, "distance_to_the_next_valence_band_of_its_spin_eV": 0.0, "distance_to_the_valence_top_of_the_other_spin_eV": 1.73}, "structure": {"cell": {"a": 8.486, "c": 21.755}, "sites": [["K", "3a", 0, 0, 0], ["K", "9e", 0.5, 0, 0], ["La", "9d", 0.5, 0, 0.5], ["Np", "3b", 0, 0, 0.5], ["S", "6c", 0, 0, 0.2378], ["S", "18h", 0.1639, 0.8361, 0.57]], "relaxed_in": "r²SCAN+rVV10", "starting_structure": "a calculated one from the Alexandria database"}, "ground_state": {"method": "r²SCAN+rVV10", "program": "dft", "energy_above_hull_meV_per_atom": 0, "magnetic_order": "ferromagnetic", "kind_of_order_is_decided_in_this_method": false}, "notes_on_the_results": {"notes": ["Holes: 2.71 mₑ in the ab plane and 71 along c, with a harmonic mean of 3.99. Their density-of-states mass, that of one band with both spins which would hold as many carriers as all their valleys do, is 4.62 mₑ. Two bands of one spin meet at the edge, to within 5 meV. The other spin's edge lies about 1.73 eV lower.", "The gap of these bands, 1.13 eV, is well under HSE06's, 2.04, so their edges may be other states than the real ones, or have other shapes.", "The remaining notes are on the crystal's structure and ground state.", "The magnetic order is undecided, since the lowest states are too close to rank with confidence.", "The gap depends on the order: in r²SCAN+rVV10 and on the same k-points, another state, with opposed spins and no net moment, has a gap that is 0.08 eV wider."], "on_the_method": {"known_error": "We have no test on magnets or on bands as narrow as its holes', whose masses depend strongly on the functional, and whose real carriers often hop as small polarons."}}, "run_times": {"this_property": ["r²SCAN+rVV10 single point with band energies, 5 runs (16 atoms, 98 k-points, spin-polarised): from 27 s (bands at 19 k-points) to 3.2 min (bands at 320 k-points) on 16 vCPUs, summing to 8.0 min.", "BoltzTraP2, band interpolation and Boltzmann transport (16 atoms, 10 bands, 296 irreducible k-points): 4 s on 4 vCPUs (AMD EPYC).", "Together these used 2.1 vCPU-hours."]}}